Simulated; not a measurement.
{"formula": "Na2C2", "space_group": "I4_1/acd", "property": "orbital make-up of the electronic states", "method": {"name": "r²SCAN, with Löwdin's projections of the states", "program": "our DFT code", "known_error": "In our tests on 61 crystals, our DFT code and VASP agreed within 0.05 eV on a centre and 1 point on a share nine times in ten, but another choice of orbitals often changes a share by 10 to 60% of itself, and typically moves a centre by 0.1 eV, or by 0.3 for an early metal's d and 0.7 for a metal's p."}, "notes": ["Our DFT code projects the states on free atoms' orbitals, made orthogonal by Löwdin's method, and our own script averages over energy, so counts and shares are approximate.", "A shell's centre is the mean energy of the middle 80% of its filled states, over all its element's atoms, and its marks are the means around their 10% and 90% points. Its count includes its share of the bonds, so a formally empty shell has one too.", "Energies are from the valence-band top, and states are counted down to −17 eV. A shell may have gaps between its marks, so its centre is a mean and needn't be a level. Weight in a distant band can pull a mark far out, and the centre too.", "The shares of the highest filled and the lowest empty state are means over any states that are degenerate with them. Those within 0.3 eV can differ, since a flatter band nearby can outweigh that state.", "The remaining notes are on the crystal's structure and ground state.", "The gap in r²SCAN is typically 20 to 30% too narrow, by our tests."], "caution": "Some of these results are doubtful; see the notes after them.", "structure": {"origin_choice": 2, "cell": {"a": 6.721, "c": 12.523}, "sites": [["Na", "16e", 0.1864, 0, 0.25], ["C", "16f", 0.0659, 0.3159, 0.125]], "relaxed_in": "r²SCAN", "starting_structure": "a measured one from the Crystallography Open Database"}, "values": {"filled_shells": {"C 2p": {"electrons_per_atom": 3.3, "centre_eV": -1.42, "lower_mark_eV": -6.1, "upper_mark_eV": -0.3}}, "shares_within_0.3_eV_of_the_valence_band_top_percent": {"C 2p": 73, "the rest": 27}, "shares_within_0.3_eV_of_the_conduction_band_bottom_percent": {"C 2p": 55, "the rest": 45}, "shares_of_the_highest_filled_state_percent": {"C 2p": 70, "the rest": 30}, "shares_of_the_lowest_empty_state_percent": {"C 2p": 54, "the rest": 46}}, "ground_state": {"method": "r²SCAN", "program": "our DFT code", "energy_above_hull_meV_per_atom": 115, "magnetic_order": "none"}, "notes_on_the_results": {"notes": ["The rest of the states lies in shells that aren't named, such as most elements' outer s, or in no orbital, as between the atoms. At the conduction-band bottom it is so large that the named shells are a poor description. Most metals' empty p shells aren't projected on, so their neighbours' counts and shares take in part of that weight."]}, "run_times": {"this_property": ["Our DFT code, r²SCAN single point with density of states (16 atoms, 5×5×5 k-mesh, 10×10×10 k-mesh for the density of states): 13 s on 16 vCPUs (AMD EPYC)."]}}